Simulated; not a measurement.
{"formula": "LiInTe2", "space_group": "I-42d", "property": "relaxed structure and ground state", "method": {"name": "AM05", "program": "VASP 6.6.1", "in_general": "The crystal is relaxed with density functional theory in VASP, a plane-wave PAW code, using AM05, a GGA functional, with spin. DFT starts from a learned potential's guess (PET-MAD or PET-OMat) where that lies near the starting structure, and from the starting structure too where the guess goes far. A few collinear magnetic orders are tried wherever a moment survives, and the relaxation keeps the starting symmetry unless such an order lowers it. All this is at 0 K, for perfectly ordered crystals, without zero-point energy, spin–orbit coupling, a Hubbard U or long-range dispersion forces. VASP gives the energies, forces and stresses, and our own optimiser moves the atoms and the cell, with the stress corrected for the finite cutoff.", "caveats": ["Spin–orbit coupling, which is left out, may narrow this gap. In our tests on 257 tellurides, pooled over methods from PBE and r²SCAN to hybrids and G₀W₀, it took 0.2 eV off the gap in the median, and up to 0.6."]}, "values": {"volume_Å3_per_atom": 33.55, "density_g_per_cm3": 4.66, "formation_energy_eV_per_atom": -0.593, "band_gap_eV": 1.48, "least_direct_gap_eV": 1.48, "magnetic_order": "none"}, "structure": {"cell": {"a": 6.517, "c": 12.64}, "sites": [["Li", "4a", 0, 0, 0], ["In", "4b", 0, 0, 0.5], ["Te", "8d", 0.2477, 0.25, 0.125]], "relaxed_in": "AM05", "starting_structure": "a calculated one from the Materials Project", "before_relaxation": {"space_group": "I-42d", "cell": {"a": 6.487, "c": 12.648}, "sites": [["Li", "4a", 0, 0, 0], ["In", "4b", 0, 0, 0.5], ["Te", "8d", 0.2435, 0.25, 0.125]]}}, "notes_on_the_results": {"notes": ["Relaxed LiInTe₂: space group I-42d, 8 atoms in the primitive cell, 33.55 Å³ per atom, 4.66 g/cm³", "Neighbours: Li has 4 Te at 2.79 Å [LiTe₄ tetrahedron]. In has 4 Te at 2.80 Å [InTe₄ tetrahedron]. Te has 2 Li at 2.79 Å and 2 In at 2.80 Å.", "Formation energy: −0.593 eV per atom, from bcc Li (space group Im-3m), tetragonal In (space group I4/mmm) and trigonal Te (space group P3_121).", "Magnetism: no moments survive from a start with parallel spins.", "Band gap (AM05): 1.48 eV, direct, at Γ. Spin–orbit coupling, which is left out, may narrow this gap. In our tests on 257 tellurides, pooled over methods from PBE and r²SCAN to hybrids and G₀W₀, it took 0.2 eV off the gap in the median, and up to 0.6."]}, "run_times": {"this_calculation": ["VASP, AM05 single point, 2 runs (8 atoms): 30 s (16 k-points, spin-polarised, light settings) and 30 s (75 k-points) on 16 vCPUs (Intel Xeon).", "The learned potential PET-OMat, finite-difference Hessian to precondition DFT's relaxation (8 atoms): 16 s on 4 vCPUs (Intel Xeon).", "VASP, AM05 relaxation (8 atoms, 16 k-points, 3 steps): 48 s on 16 vCPUs (Intel Xeon).", "VASP, AM05 single point with band energies (8 atoms, 32 k-points, bands at 42 k-points): 63 s on 16 vCPUs (Intel Xeon).", "Together these used 47 vCPU-minutes."]}}